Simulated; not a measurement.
{"formula": "KCuThS3", "space_group": "Cmcm", "property": "Seebeck coefficient against doping and temperature", "of": {"carriers": "holes"}, "method": {"name": "Boltzmann equation at a constant relaxation time, on r²SCAN's bands with spin–orbit coupling", "program": "The DFT code and BoltzTraP2 26.3.1", "known_error": "In our only tests with gaps over 1 eV in r²SCAN, on three oxides and TiCoSb, whose gaps reach 2.2 eV, it fell short of all 14 measured coefficients, typically by a third. Our checks add no k-points between the lines that a note describes, so a value can occasionally be off by several times what they show, above all where many bands cross near an edge, as in a supercell."}, "notes": ["Each mass is that of one parabolic band with as many holes and the same conductivity or Seebeck coefficient.", "While one sign of carrier conducts, the coefficient depends on how the relaxation time changes with energy, and not on its length. The second set of values has scattering in proportion to the density of states, which in doped crystals missed measurements by more, nearly always falling short, and sometimes had the wrong sign.", "Doping only moves the Fermi level in the static crystal's bands, which is crude at 10²¹ per cm³. Phonon drag and polarons are left out, and whether the crystal can be so doped or so heated isn't calculated.", "The remaining notes are on the crystal's structure and ground state.", "r²SCAN puts Cu's and Ag's filled d levels too high, so such a compound's gap is typically 0.6 to 1.1 eV too narrow, and can close."], "caution": "Some of these results are doubtful; see the notes after them.", "values": {"net_doping_per_cm3": [1e+18, 1e+19, 1e+20, 1e+21], "seebeck_coefficient_microvolt_per_K": {"300 K": [644, 447, 255, 108], "600 K": [759, 561, 365, 184], "900 K": [813, 615, 417, 226]}, "seebeck_coefficient_with_scattering_by_density_of_states_microvolt_per_K": {"300 K": [575, 377, 185, 38], "600 K": [684, 486, 290, 117], "900 K": [749, 551, 354, 168]}, "seebeck_coefficient_by_axis_microvolt_per_K": {"a": {"300 K": [646, 448, 256, 109], "600 K": [753, 554, 358, 174], "900 K": [803, 604, 407, 214]}, "b": {"300 K": [729, 532, 352, 193], "600 K": [832, 634, 435, 235], "900 K": [843, 644, 446, 243]}, "c": {"300 K": [630, 432, 238, 84], "600 K": [775, 577, 382, 218], "900 K": [850, 652, 455, 267]}}, "conductivity_over_relaxation_time_1e18_per_ohm_m_s": {"300 K": [0.012, 0.12, 1.2, 7.9], "600 K": [0.0078, 0.078, 0.77, 6.6], "900 K": [0.006, 0.06, 0.59, 5.5]}, "conductivity_over_relaxation_time_by_axis_1e18_per_ohm_m_s": {"a": {"300 K": [0.03, 0.3, 2.8, 20], "600 K": [0.019, 0.19, 1.8, 16], "900 K": [0.014, 0.14, 1.4, 12]}, "b": {"300 K": [0.00064, 0.0064, 0.063, 0.79], "600 K": [0.00085, 0.0085, 0.086, 0.92], "900 K": [0.00083, 0.0083, 0.083, 0.83]}, "c": {"300 K": [0.0063, 0.063, 0.59, 3.3], "600 K": [0.0038, 0.038, 0.37, 3.2], "900 K": [0.0033, 0.033, 0.33, 3.2]}}, "fermi_level_below_the_valence_band_top_eV": {"300 K": [-0.13, -0.07, -0.01, 0.07], "600 K": [-0.34, -0.22, -0.1, 0.04], "900 K": [-0.57, -0.39, -0.21, -0.02]}, "conductivity_mass_in_electron_masses": {"300 K": [2.3, 2.3, 2.4, 3.6], "600 K": [3.6, 3.6, 3.7, 4.3], "900 K": [4.7, 4.7, 4.7, 5.1]}, "seebeck_mass_in_electron_masses": {"300 K": [3.2, 3.2, 3.3, 4.0], "600 K": [3.9, 3.9, 3.9, 4.2], "900 K": [4.0, 4.0, 4.0, 4.0]}, "highest_power_factor_over_relaxation_time_1e10_W_per_m_K2_s": {"300 K": 9.5, "600 K": 22, "900 K": 28}, "doping_at_that_power_factor_per_cm3": {"300 K": 5e+20, "600 K": 1e+21, "900 K": 1e+21}, "seebeck_coefficient_at_that_power_factor_microvolt_per_K": {"300 K": 144, "600 K": 184, "900 K": 226}, "gap_of_these_bands_eV": 2.24}, "structure": {"cell": {"a": 4.085, "b": 13.931, "c": 10.594}, "sites": [["K", "4c", 0, 0.256, 0.25], ["Cu", "4c", 0, 0.5314, 0.25], ["Th", "4a", 0, 0, 0], ["S", "4c", 0, 0.936, 0.25], ["S", "8f", 0, 0.3747, 0.5701]], "relaxed_in": "r²SCAN", "starting_structure": "a measured one from the Crystallography Open Database"}, "ground_state": {"method": "r²SCAN", "program": "dft", "energy_above_hull_meV_per_atom": 0, "magnetic_order": "none"}, "notes_on_the_results": {"notes": ["The bands have a gap of 2.24 eV, against a gap of 2.26 eV without spin–orbit coupling. r²SCAN puts empty f bands too low and filled ones too high, so these results would be unreliable if the narrow f bands of Th lay near a band edge, which this calculation doesn't tell.", "Within 0.3 eV of their top, the valence bands have maxima at Γ (one valley) and at the zone-boundary point k = (0, 1, 0) (one valley, 0.06 eV lower). Here k is in the reciprocal axes of the conventional cell. Valleys with a barrier of under 15 meV between them count as one. Where two bands cross, the interpolation can make the crossing look like a valley.", "The sums count the calculated bands' states within 1.2 eV of the band edges, with BoltzTraP2's limit on the Fermi function's argument (fd._FD_XMAX) set to 60. For the second set, our script finds the mean squared velocity at each energy in bins of 0.005 meV, on up to eight randomly shifted k-meshes.", "BoltzTraP2 interpolated the bands from 264 k-points that symmetry leaves distinct, and misses further points near the edges by about 1 meV. The crystal's lattice planes lie up to 10.6 Å apart, so each k-point near a band edge was put on a line of 12 across the zone, at right angles to those planes. As a check, the sums were repeated with lines of half as many, and with a Fourier series that is smoother from one line to the next, each time with other random shifts. That changes the given tables of Seebeck coefficients and conductivities by 3% or less, with a coefficient's size taken as at least 86 μV/K and at most 500.", "The values without an axis are for grains of all orientations side by side. It can conduct under 5% as well along b as it does at best, so the coefficient there is of little use.", "The highest power factor is sought among the dopings of 10¹⁷ to 10²¹ per cm³ that give the coefficient the carriers' own sign, and leave the Fermi level within 0.5 eV of the gap. At 600 and 900 K it is still rising at one of those limits."]}, "run_times": {"this_property": ["r²SCAN+SOC single point with band energies, 3 runs (12 atoms, 48 k-points): from 13 s (bands at 8 k-points) to 27 s (bands at 78 k-points) on 16 vCPUs (AMD EPYC), summing to 59 s.", "r²SCAN+SOC single point with band energies (12 atoms, 48 k-points, bands at 178 k-points): 97 s on 16 vCPUs (Intel Xeon).", "BoltzTraP2, band interpolation and Boltzmann transport, 3 runs (12 atoms, 17 bands): from 13 s (264 irreducible k-points) to 19 s (154 irreducible k-points) on 4 vCPUs (AMD EPYC), summing to 49 s.", "BoltzTraP2, band interpolation and search for valleys (12 atoms, 17 bands, 92 irreducible k-points): 3 s on 4 vCPUs (AMD EPYC).", "Together these used 45 vCPU-minutes."]}}